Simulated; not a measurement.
{"material": "amorphous Ga₂Hf₂O₇ on InGaAs₂", "family": "amorphous insulators on silicon, germanium and other cubic channels", "design": {"channel": "InGaAs2", "host": "Ga", "guest": "Hf", "share": 0.5, "nitrogen": 0}, "what": "one periodic stack of amorphous Ga₂Hf₂O₇ and InGaAs₂(001), with two interfaces", "formula": "Ga52Hf28In24As40O110", "method": "A stack is periodic, with two abrupt interfaces on InGaAs₂(001), and has no native oxide, interlayer, hydrogen or fixed charge. Both of the channel's faces end in Ga and In. The insulator has just enough extra anions to take the electrons of the faces' cut bonds. The channel is an unstrained, ordered cell of eight atoms, and not a random alloy. The insulator was melted and quenched between the faces by the learned potential PET-MAD, with every mass set to 25 u, under restraints that keep the channel whole, its back bonds free of anions, the anions apart and the film unpolarised. Then r²SCAN relaxed it for up to about eight steps at one k-point, with the channel's inner planes held, and lined up the two sides by the potentials at their atoms. The insulator's edges are medians over 6 cells of the glass alone, which PET-MAD quenched and r²SCAN relaxed. They are from PBE0 with 1/ε∞ of exact exchange, in one snapshot of PET-MAD's zero-point and 300 K vibrations. The channel's edges are HSE06's at r²SCAN's lattice, with the valence edge raised as spin–orbit coupling raises r²SCAN's. The code is our DFT code, but for the channel's lattice and spin–orbit shift and the glass's ε∞, which are VASP's.", "check_against_measurements": {"summary": "This method failed its check, against internal photoemission from one group on 12 channels and photoemission from seven groups on silicon. Between channels, a change in the insulator's conduction edge over the channel's valence edge was 0.68 eV off (root mean square), where 0.5 was allowed and predicting no change gives 0.70. A change of insulator was 0.69 eV off for electrons, against 0.64, and 0.87 for holes, against 0.92. Without silica, both were about twice as far off as predicting no change. Against internal photoemission, the conduction edges of insulators other than silica lay 0.5 eV too low on silicon, on average, and 0.5 eV too high on germanium. Barriers for holes were 0.7 eV too high on average, and Al₂O₃'s and HfO₂'s on silicon 0.9 to 2.3 eV too high. Nine of the alloy channels weren't compared, SiGe among them. The channel's gap, which the barrier for electrons subtracts, is unchecked, as are the density, the permittivity and the bonds.", "properties": {}}, "caveats": ["The potential feels no long-range field, and it sets where the ions near the interface end up, and so the interface's dipole. Melting eight pairs again in r²SCAN moved their mean barriers by up to 0.7 eV, and the standard errors leave that out.", "A stack has a gap if r²SCAN gives it over 0.3 eV at its one k-point. The others are averaged in, and the mean is unsound if they are the majority.", "By our own rule, a cell is partly crystallised if its cations' strongest Bragg peak is over half a perfect crystal's. Glassy ones have 0.15 to 0.4 of it, and some lie between.", "The hybrid's gaps of these glasses can miss those of real films by about 2 eV either way. Silica's is 9.9 eV against a measured 8.9 (Afanas'ev and Stesmans, 2000)."], "against_photoemission": "This very pair wasn't compared. In the check's HfO₂ on InGaAs₂, the insulator's conduction edge over the channel's valence edge is within 0.1 eV of one group's measured value, and the barrier for holes is 0.55 eV above what follows from that group's gap of the insulator. This design may miss by another amount.", "this_stack": {"electron_barrier_ev": 2.092, "hole_barrier_ev": 2.984, "r2scan_gap_at_one_k_point_ev": 1.329}, "mean_of_all_stacks": {"electron_barrier_ev": 2.146, "hole_barrier_ev": 2.93, "percent_with_a_gap": 100.0}, "partly_crystallised": false, "strongest_bragg_peak_of_the_cations": 0.169, "mean_atom_of_the_channel_faces": {"bonds_to_insulator_anions": 2.188, "bonds_to_insulator_cations": 0.062, "bonds_along_the_face": 0.0, "share_with_under_four_bonds": 0.0}, "largest_force_left_ev_angstrom": 0.082, "quench_ps": 14.4, "structure_from_learned_potential": {"lattice_angstrom": [[11.782, 0.0, 0.0], [0.0, 11.782, 0.0], [0.0, 0.0, 32.716]], "sites_fractional": [["Ga", 0.0074, 0.9841, 0.4533], ["In", 0.2176, 0.2149, 0.4582], ["Ga", 0.0243, 0.5093, 0.4388], ["In", 0.2646, 0.7308, 0.4454], ["Ga", 0.5192, 0.9753, 0.4512], ["In", 0.7957, 0.3123, 0.4544], ["Ga", 0.5238, 0.513, 0.4385], ["In", 0.7497, 0.7432, 0.4523], ["As", 0.1229, 0.3563, 0.4039], ["As", 0.3922, 0.1229, 0.4141], ["As", 0.126, 0.87, 0.4062], ["As", 0.391, 0.6188, 0.3964], ["As", 0.6302, 0.3695, 0.4035], ["As", 0.8904, 0.1312, 0.4135], ["As", 0.63, 0.8706, 0.4013], ["As", 0.893, 0.6345, 0.4017], ["Ga", 0.9979, 0.2437, 0.3605], ["In", 0.2584, 0.0054, 0.3627], ["Ga", 0.0057, 0.7556, 0.3588], ["In", 0.2466, 0.4928, 0.3585], ["Ga", 0.4973, 0.245, 0.362], ["In", 0.7577, 0.0103, 0.3618], ["Ga", 0.5066, 0.7545, 0.3578], ["In", 0.7575, 0.5074, 0.3587], ["As", 0.1151, 0.125, 0.3151], ["As", 0.385, 0.375, 0.3151], ["As", 0.1151, 0.625, 0.3151], ["As", 0.385, 0.875, 0.3151], ["As", 0.6151, 0.125, 0.3151], ["As", 0.885, 0.375, 0.3151], ["As", 0.6151, 0.625, 0.3151], ["As", 0.885, 0.875, 0.3151], ["Ga", 0.0, 0.0, 0.2701], ["In", 0.25, 0.25, 0.2701], ["Ga", 0.0, 0.5, 0.2701], ["In", 0.25, 0.75, 0.2701], ["Ga", 0.5, 0.0, 0.2701], ["In", 0.75, 0.25, 0.2701], ["Ga", 0.5, 0.5, 0.2701], ["In", 0.75, 0.75, 0.2701], ["As", 0.1151, 0.375, 0.2251], ["As", 0.385, 0.125, 0.2251], ["As", 0.1151, 0.875, 0.2251], ["As", 0.385, 0.625, 0.2251], ["As", 0.6151, 0.375, 0.2251], ["As", 0.885, 0.125, 0.2251], ["As", 0.6151, 0.875, 0.2251], ["As", 0.885, 0.625, 0.2251], ["Ga", 0.0, 0.25, 0.1801], ["In", 0.25, 0.0, 0.1801], ["Ga", 0.0, 0.75, 0.1801], ["In", 0.25, 0.5, 0.1801], ["Ga", 0.5, 0.25, 0.1801], ["In", 0.75, 0.0, 0.1801], ["Ga", 0.5, 0.75, 0.1801], ["In", 0.75, 0.5, 0.1801], ["As", 0.1151, 0.125, 0.135], ["As", 0.385, 0.375, 0.135], ["As", 0.1151, 0.625, 0.135], ["As", 0.385, 0.875, 0.135], ["As", 0.6151, 0.125, 0.135], ["As", 0.885, 0.375, 0.135], ["As", 0.6151, 0.625, 0.135], ["As", 0.885, 0.875, 0.135], ["Ga", 0.9965, 0.0048, 0.0901], ["In", 0.2489, 0.2502, 0.0906], ["Ga", 0.0007, 0.5033, 0.0915], ["In", 0.25, 0.7493, 0.087], ["Ga", 0.4999, 0.9984, 0.0894], ["In", 0.7552, 0.2457, 0.0894], ["Ga", 0.4963, 0.506, 0.0908], ["In", 0.7455, 0.7565, 0.088], ["As", 0.122, 0.3863, 0.0464], ["As", 0.3772, 0.1178, 0.0467], ["As", 0.1098, 0.8848, 0.0454], ["As", 0.3913, 0.6255, 0.04], ["As", 0.6181, 0.3804, 0.0497], ["As", 0.8835, 0.125, 0.0397], ["As", 0.6147, 0.886, 0.0411], ["As", 0.8899, 0.627, 0.0478], ["Ga", 0.0183, 0.2533, 0.0041], ["In", 0.2285, 0.0177, 0.9983], ["Ga", 0.9748, 0.778, 0.0038], ["In", 0.2843, 0.4671, 0.9982], ["Ga", 0.504, 0.2473, 0.0109], ["In", 0.7496, 0.0033, 0.9889], ["Ga", 0.5222, 0.7429, 0.995], ["In", 0.7367, 0.5186, 0.0061], ["Hf", 0.23, 0.3212, 0.5791], ["O", 0.0745, 0.8492, 0.87], ["O", 0.8423, 0.6622, 0.7247], ["O", 0.8699, 0.7352, 0.8994], ["Ga", 0.9159, 0.5311, 0.7105], ["O", 0.6162, 0.3872, 0.5962], ["O", 0.0291, 0.9427, 0.7211], ["O", 0.2322, 0.6692, 0.5839], ["Hf", 0.9325, 0.7814, 0.529], ["O", 0.6546, 0.2984, 0.7467], ["O", 0.953, 0.5467, 0.6532], ["O", 0.5971, 0.9118, 0.8549], ["O", 0.4223, 0.1269, 0.8434], ["Ga", 0.7479, 0.459, 0.8222], ["O", 0.2759, 0.6017, 0.6663], ["Hf", 0.7112, 0.7461, 0.7609], ["Hf", 0.9495, 0.8027, 0.706], ["O", 0.4444, 0.3646, 0.7885], ["O", 0.1435, 0.1177, 0.6737], ["O", 0.8606, 0.4259, 0.5833], ["O", 0.8985, 0.183, 0.8424], ["Ga", 0.5934, 0.6232, 0.6134], ["O", 0.4598, 0.8011, 0.5529], ["O", 0.8173, 0.5458, 0.9486], ["O", 0.4582, 0.2657, 0.695], ["O", 0.0414, 0.7353, 0.7598], ["O", 0.1443, 0.4793, 0.6245], ["O", 0.1164, 0.485, 0.8161], ["O", 0.981, 0.0937, 0.911], ["Ga", 0.355, 0.0306, 0.7423], ["O", 0.2503, 0.4349, 0.9362], ["O", 0.8998, 0.0386, 0.633], ["Hf", 0.4768, 0.1165, 0.5689], ["Hf", 0.7897, 0.2417, 0.7026], ["O", 0.1277, 0.1591, 0.981], ["O", 0.1508, 0.5723, 0.4639], ["Hf", 0.5074, 0.5344, 0.791], ["O", 0.3734, 0.8698, 0.8722], ["O", 0.0614, 0.7348, 0.9605], ["O", 0.7317, 0.4, 0.5108], ["O", 0.4118, 0.8644, 0.469], ["O", 0.5042, 0.2596, 0.5385], ["O", 0.8546, 0.9684, 0.8548], ["O", 0.8751, 0.7914, 0.6475], ["Ga", 0.5171, 0.1205, 0.678], ["Ga", 0.116, 0.5717, 0.6698], ["O", 0.4158, 0.3477, 0.9799], ["Hf", 0.3814, 0.7651, 0.7643], ["O", 0.015, 0.843, 0.5826], ["O", 0.2269, 0.7585, 0.8014], ["O", 0.8768, 0.6501, 0.5698], ["O", 0.8747, 0.4721, 0.8547], ["O", 0.0711, 0.5236, 0.7238], ["Ga", 0.8556, 0.65, 0.6246], ["O", 0.5223, 0.187, 0.6254], ["Ga", 0.0102, 0.4392, 0.5989], ["Hf", 0.8741, 0.5084, 0.5269], ["Hf", 0.9017, 0.4309, 0.9162], ["O", 0.5996, 0.9926, 0.5721], ["O", 0.3876, 0.0335, 0.6856], ["O", 0.1137, 0.0691, 0.4854], ["Ga", 0.4187, 0.5948, 0.6938], ["Ga", 0.6698, 0.4463, 0.7262], ["O", 0.485, 0.022, 0.9191], ["O", 0.2838, 0.4716, 0.5564], ["O", 0.4019, 0.7512, 0.7002], ["O", 0.8567, 0.6524, 0.495], ["O", 0.083, 0.3271, 0.8757], ["O", 0.8102, 0.1232, 0.7554], ["O", 0.2135, 0.2454, 0.5229], ["Ga", 0.6813, 0.9331, 0.5283], ["O", 0.6668, 0.8058, 0.9162], ["Hf", 0.0235, 0.0004, 0.8552], ["O", 0.4496, 0.7841, 0.9495], ["O", 0.308, 0.5978, 0.751], ["O", 0.9124, 0.8839, 0.4791], ["Hf", 0.5355, 0.0194, 0.8128], ["Ga", 0.7555, 0.3994, 0.6253], ["O", 0.8268, 0.3435, 0.796], ["Hf", 0.3197, 0.0346, 0.8937], ["O", 0.068, 0.9951, 0.795], ["O", 0.7642, 0.7405, 0.8156], ["O", 0.3066, 0.1667, 0.5908], ["O", 0.6602, 0.37, 0.6729], ["O", 0.7322, 0.0662, 0.9251], ["O", 0.6326, 0.1721, 0.8248], ["O", 0.7993, 0.3004, 0.9084], ["O", 0.0437, 0.5353, 0.9044], ["O", 0.6523, 0.7902, 0.5073], ["O", 0.3674, 0.0496, 0.525], ["O", 0.6433, 0.9259, 0.7734], ["O", 0.2914, 0.1937, 0.9215], ["Hf", 0.1147, 0.1987, 0.92], ["O", 0.6197, 0.0285, 0.4894], ["Hf", 0.7574, 0.8403, 0.8643], ["Ga", 0.5883, 0.1356, 0.9299], ["Ga", 0.5173, 0.8743, 0.599], ["O", 0.3552, 0.382, 0.8693], ["O", 0.0965, 0.7272, 0.6785], ["Ga", 0.5007, 0.2681, 0.7489], ["O", 0.5948, 0.7715, 0.627], ["O", 0.4093, 0.9835, 0.6081], ["O", 0.0466, 0.2465, 0.7783], ["O", 0.4836, 0.4904, 0.4933], ["O", 0.9993, 0.3195, 0.952], ["O", 0.0895, 0.7293, 0.5213], ["Ga", 0.7238, 0.0046, 0.7352], ["Hf", 0.197, 0.074, 0.5411], ["O", 0.4159, 0.6542, 0.8213], ["O", 0.6042, 0.6363, 0.4578], ["O", 0.6535, 0.6607, 0.9828], ["O", 0.3338, 0.6761, 0.5022], ["Hf", 0.489, 0.2872, 0.8457], ["O", 0.9252, 0.427, 0.4733], ["Hf", 0.1502, 0.602, 0.7735], ["O", 0.8438, 0.2731, 0.6436], ["O", 0.0677, 0.2885, 0.5995], ["Ga", 0.2985, 0.5411, 0.6118], ["O", 0.2439, 0.9704, 0.94], ["O", 0.5449, 0.7033, 0.7614], ["Hf", 0.0417, 0.711, 0.9038], ["O", 0.5715, 0.5835, 0.5581], ["O", 0.2127, 0.6463, 0.879], ["Hf", 0.9894, 0.3376, 0.8219], ["O", 0.9557, 0.1914, 0.7006], ["O", 0.3439, 0.3782, 0.6222], ["Hf", 0.2615, 0.0423, 0.6373], ["Ga", 0.5155, 0.8663, 0.9085], ["Ga", 0.3754, 0.3244, 0.9256], ["O", 0.6684, 0.098, 0.6924], ["Hf", 0.0729, 0.1117, 0.741], ["Ga", 0.769, 0.7182, 0.9473], ["Ga", 0.1245, 0.8689, 0.7689], ["O", 0.4084, 0.9262, 0.783], ["O", 0.7278, 0.5646, 0.6348], ["O", 0.2233, 0.9008, 0.5454], ["O", 0.8411, 0.8341, 0.9796], ["O", 0.8154, 0.8981, 0.5574], ["O", 0.5244, 0.2652, 0.9062], ["O", 0.166, 0.0906, 0.8705], ["Hf", 0.5024, 0.3536, 0.643], ["O", 0.7959, 0.8692, 0.7244], ["O", 0.5148, 0.5024, 0.725], ["Ga", 0.2487, 0.7823, 0.6821], ["O", 0.6067, 0.1564, 0.9846], ["O", 0.233, 0.1139, 0.7513], ["O", 0.8276, 0.4114, 0.7177], ["Ga", 0.8409, 0.155, 0.8981], ["O", 0.2499, 0.8665, 0.7323], ["Ga", 0.1654, 0.8095, 0.5871], ["Ga", 0.7769, 0.195, 0.8043], ["Ga", 0.364, 0.8878, 0.5218], ["Hf", 0.1914, 0.4738, 0.88], ["Hf", 0.5774, 0.4082, 0.5357], ["Hf", 0.514, 0.6771, 0.5104], ["Hf", 0.1876, 0.5941, 0.5249], ["Ga", 0.309, 0.7415, 0.8525], ["O", 0.688, 0.5433, 0.7749], ["O", 0.5961, 0.4436, 0.8367], ["O", 0.4895, 0.1141, 0.7571], ["O", 0.4745, 0.5454, 0.6404], ["O", 0.2252, 0.8741, 0.6367], ["O", 0.0441, 0.4921, 0.5443], ["Ga", 0.8895, 0.9073, 0.6076], ["O", 0.1204, 0.0647, 0.5956], ["Hf", 0.001, 0.1642, 0.6402]]}, "structure_after_r2scan": {"lattice_angstrom": [[11.782, 0.0, 0.0], [0.0, 11.782, 0.0], [0.0, 0.0, 32.716]], "sites_fractional": [["Ga", 0.9996, 0.981, 0.4526], ["In", 0.2091, 0.2098, 0.4579], ["Ga", 0.017, 0.5055, 0.4391], ["In", 0.2533, 0.7239, 0.4456], ["Ga", 0.5017, 0.9765, 0.4558], ["In", 0.7884, 0.3103, 0.454], ["Ga", 0.5165, 0.511, 0.4379], ["In", 0.742, 0.7403, 0.4525], ["As", 0.1194, 0.3545, 0.4042], ["As", 0.3855, 0.1231, 0.4151], ["As", 0.1193, 0.8664, 0.4062], ["As", 0.3861, 0.6203, 0.3963], ["As", 0.6239, 0.3662, 0.4037], ["As", 0.8862, 0.131, 0.4132], ["As", 0.6217, 0.8764, 0.405], ["As", 0.8882, 0.6336, 0.4024], ["Ga", 0.9956, 0.2431, 0.3601], ["In", 0.2549, 0.002, 0.3633], ["Ga", 0.0021, 0.752, 0.3585], ["In", 0.2442, 0.4905, 0.3587], ["Ga", 0.4941, 0.2425, 0.3617], ["In", 0.7539, 0.007, 0.3625], ["Ga", 0.5058, 0.7558, 0.3589], ["In", 0.754, 0.5041, 0.3593], ["As", 0.1151, 0.125, 0.3151], ["As", 0.385, 0.375, 0.3151], ["As", 0.1151, 0.625, 0.3151], ["As", 0.385, 0.875, 0.3151], ["As", 0.6151, 0.125, 0.3151], ["As", 0.885, 0.375, 0.3151], ["As", 0.6151, 0.625, 0.3151], ["As", 0.885, 0.875, 0.3151], ["Ga", 0.0, 0.0, 0.2701], ["In", 0.25, 0.25, 0.2701], ["Ga", 0.0, 0.5, 0.2701], ["In", 0.25, 0.75, 0.2701], ["Ga", 0.5, 0.0, 0.2701], ["In", 0.75, 0.25, 0.2701], ["Ga", 0.5, 0.5, 0.2701], ["In", 0.75, 0.75, 0.2701], ["As", 0.1151, 0.375, 0.2251], ["As", 0.385, 0.125, 0.2251], ["As", 0.1151, 0.875, 0.2251], ["As", 0.385, 0.625, 0.2251], ["As", 0.6151, 0.375, 0.2251], ["As", 0.885, 0.125, 0.2251], ["As", 0.6151, 0.875, 0.2251], ["As", 0.885, 0.625, 0.2251], ["Ga", 0.0, 0.25, 0.1801], ["In", 0.25, 0.0, 0.1801], ["Ga", 0.0, 0.75, 0.1801], ["In", 0.25, 0.5, 0.1801], ["Ga", 0.5, 0.25, 0.1801], ["In", 0.75, 0.0, 0.1801], ["Ga", 0.5, 0.75, 0.1801], ["In", 0.75, 0.5, 0.1801], ["As", 0.1151, 0.125, 0.135], ["As", 0.385, 0.375, 0.135], ["As", 0.1151, 0.625, 0.135], ["As", 0.385, 0.875, 0.135], ["As", 0.6151, 0.125, 0.135], ["As", 0.885, 0.375, 0.135], ["As", 0.6151, 0.625, 0.135], ["As", 0.885, 0.875, 0.135], ["Ga", 0.9942, 0.0058, 0.0897], ["In", 0.2459, 0.2528, 0.0906], ["Ga", 0.9988, 0.5046, 0.0915], ["In", 0.2477, 0.7504, 0.0872], ["Ga", 0.4975, 0.0006, 0.0894], ["In", 0.7527, 0.2469, 0.0894], ["Ga", 0.4943, 0.5068, 0.0906], ["In", 0.7434, 0.7581, 0.0881], ["As", 0.1172, 0.387, 0.046], ["As", 0.3721, 0.1182, 0.0468], ["As", 0.1051, 0.8825, 0.0454], ["As", 0.3857, 0.6244, 0.0402], ["As", 0.6127, 0.3789, 0.0495], ["As", 0.8778, 0.1237, 0.0397], ["As", 0.61, 0.886, 0.0414], ["As", 0.8851, 0.6264, 0.0478], ["Ga", 0.0109, 0.2534, 0.0045], ["In", 0.2217, 0.0186, 0.9988], ["Ga", 0.9676, 0.7774, 0.0036], ["In", 0.2778, 0.4668, 0.9976], ["Ga", 0.4966, 0.2481, 0.0105], ["In", 0.7406, 0.0035, 0.9889], ["Ga", 0.5146, 0.7427, 0.9959], ["In", 0.7299, 0.5182, 0.0065], ["Hf", 0.2179, 0.3117, 0.5784], ["O", 0.0639, 0.8446, 0.8703], ["O", 0.8277, 0.6564, 0.7267], ["O", 0.8579, 0.7321, 0.9], ["Ga", 0.8994, 0.525, 0.7117], ["O", 0.6021, 0.3818, 0.5949], ["O", 0.0139, 0.9365, 0.7212], ["O", 0.223, 0.661, 0.5856], ["Hf", 0.9209, 0.7779, 0.5302], ["O", 0.6395, 0.2918, 0.746], ["O", 0.9357, 0.544, 0.6554], ["O", 0.5829, 0.9064, 0.8557], ["O", 0.4075, 0.1205, 0.8434], ["Ga", 0.7318, 0.453, 0.8215], ["O", 0.2593, 0.5859, 0.6681], ["Hf", 0.6955, 0.7395, 0.7614], ["Hf", 0.9343, 0.7958, 0.7068], ["O", 0.4303, 0.3564, 0.7871], ["O", 0.1296, 0.1103, 0.6734], ["O", 0.8473, 0.4208, 0.5832], ["O", 0.8827, 0.1773, 0.8422], ["Ga", 0.5767, 0.6133, 0.6129], ["O", 0.4517, 0.7978, 0.5529], ["O", 0.8067, 0.5411, 0.9489], ["O", 0.4463, 0.2557, 0.6933], ["O", 0.0261, 0.7297, 0.7604], ["O", 0.1251, 0.4744, 0.6245], ["O", 0.0997, 0.4795, 0.8164], ["O", 0.968, 0.0883, 0.911], ["Ga", 0.3419, 0.0245, 0.7415], ["O", 0.2397, 0.4336, 0.9358], ["O", 0.8854, 0.032, 0.6349], ["Hf", 0.4699, 0.1017, 0.5635], ["Hf", 0.7749, 0.2351, 0.7018], ["O", 0.1173, 0.1566, 0.9816], ["O", 0.1413, 0.571, 0.4651], ["Hf", 0.4895, 0.5285, 0.7904], ["O", 0.3584, 0.8661, 0.8727], ["O", 0.0525, 0.7309, 0.9603], ["O", 0.7191, 0.397, 0.5105], ["O", 0.4026, 0.8553, 0.4696], ["O", 0.4899, 0.2548, 0.5384], ["O", 0.8423, 0.9609, 0.8547], ["O", 0.858, 0.7842, 0.6486], ["Ga", 0.5034, 0.1111, 0.6746], ["Ga", 0.0984, 0.5643, 0.6702], ["O", 0.4064, 0.3465, 0.9793], ["Hf", 0.3663, 0.7583, 0.7639], ["O", 0.0007, 0.838, 0.5845], ["O", 0.2118, 0.7533, 0.8016], ["O", 0.8635, 0.6443, 0.5703], ["O", 0.8583, 0.464, 0.8547], ["O", 0.0553, 0.5174, 0.7249], ["Ga", 0.8404, 0.6428, 0.6251], ["O", 0.5078, 0.1772, 0.6222], ["Ga", 0.9974, 0.4293, 0.597], ["Hf", 0.8616, 0.5043, 0.5266], ["Hf", 0.8885, 0.4256, 0.9163], ["O", 0.5936, 0.9822, 0.5798], ["O", 0.3737, 0.0261, 0.6846], ["O", 0.1057, 0.0657, 0.484], ["Ga", 0.4032, 0.5862, 0.6927], ["Ga", 0.6527, 0.4391, 0.7251], ["O", 0.4714, 0.0202, 0.9197], ["O", 0.2725, 0.4637, 0.5571], ["O", 0.3838, 0.7416, 0.6999], ["O", 0.8482, 0.6497, 0.4955], ["O", 0.0677, 0.3213, 0.8759], ["O", 0.7946, 0.1166, 0.7546], ["O", 0.2002, 0.2401, 0.5221], ["Ga", 0.6635, 0.9226, 0.5339], ["O", 0.6559, 0.8058, 0.9176], ["Hf", 0.0112, 0.9944, 0.8553], ["O", 0.4396, 0.7851, 0.951], ["O", 0.2945, 0.589, 0.7532], ["O", 0.9086, 0.8832, 0.481], ["Hf", 0.5204, 0.0129, 0.813], ["Ga", 0.7404, 0.393, 0.6245], ["O", 0.8121, 0.3378, 0.7956], ["Hf", 0.3066, 0.0308, 0.8936], ["O", 0.0541, 0.9892, 0.795], ["O", 0.7462, 0.7329, 0.8164], ["O", 0.2938, 0.1572, 0.5882], ["O", 0.6434, 0.363, 0.6718], ["O", 0.7189, 0.0614, 0.9247], ["O", 0.618, 0.1652, 0.8241], ["O", 0.7879, 0.2932, 0.9099], ["O", 0.0297, 0.5307, 0.9045], ["O", 0.6423, 0.7871, 0.5077], ["O", 0.351, 0.039, 0.5228], ["O", 0.6284, 0.92, 0.7739], ["O", 0.2785, 0.192, 0.921], ["Hf", 0.1018, 0.1935, 0.9203], ["O", 0.5784, 0.0272, 0.5027], ["Hf", 0.7439, 0.8346, 0.8646], ["Ga", 0.576, 0.1334, 0.9296], ["Ga", 0.4998, 0.8658, 0.6015], ["O", 0.3404, 0.3773, 0.8681], ["O", 0.0823, 0.7205, 0.6789], ["Ga", 0.4863, 0.2596, 0.7475], ["O", 0.5719, 0.759, 0.6293], ["O", 0.3926, 0.9772, 0.6058], ["O", 0.0308, 0.2384, 0.7785], ["O", 0.471, 0.489, 0.4923], ["O", 0.9901, 0.3171, 0.9523], ["O", 0.0786, 0.7217, 0.5264], ["Ga", 0.7073, 0.9979, 0.7348], ["Hf", 0.1838, 0.0671, 0.5405], ["O", 0.4029, 0.6509, 0.8217], ["O", 0.5981, 0.6325, 0.4583], ["O", 0.6461, 0.6604, 0.9842], ["O", 0.3202, 0.6767, 0.5039], ["Hf", 0.4732, 0.2818, 0.8448], ["O", 0.9153, 0.425, 0.473], ["Hf", 0.1354, 0.5954, 0.7737], ["O", 0.8279, 0.2663, 0.643], ["O", 0.0551, 0.2804, 0.5989], ["Ga", 0.2834, 0.5303, 0.6133], ["O", 0.2283, 0.9716, 0.9403], ["O", 0.5296, 0.698, 0.7612], ["Hf", 0.03, 0.7061, 0.904], ["O", 0.559, 0.5783, 0.5573], ["O", 0.1986, 0.6408, 0.8788], ["Hf", 0.9744, 0.3307, 0.8218], ["O", 0.9424, 0.1875, 0.7003], ["O", 0.3262, 0.3664, 0.6233], ["Hf", 0.2472, 0.0359, 0.6358], ["Ga", 0.5038, 0.8648, 0.909], ["Ga", 0.3631, 0.3225, 0.9249], ["O", 0.6526, 0.0911, 0.6919], ["Hf", 0.0594, 0.1055, 0.7402], ["Ga", 0.7591, 0.7184, 0.9481], ["Ga", 0.1098, 0.8626, 0.7692], ["O", 0.3941, 0.9196, 0.7825], ["O", 0.7118, 0.5575, 0.6344], ["O", 0.209, 0.8945, 0.5466], ["O", 0.8332, 0.8334, 0.9803], ["O", 0.8033, 0.8914, 0.5589], ["O", 0.5112, 0.262, 0.9053], ["O", 0.1529, 0.0852, 0.8703], ["Hf", 0.4877, 0.3412, 0.6407], ["O", 0.7816, 0.8629, 0.7254], ["O", 0.4993, 0.4975, 0.7246], ["Ga", 0.2322, 0.7774, 0.682], ["O", 0.5971, 0.1549, 0.9842], ["O", 0.2195, 0.1071, 0.7507], ["O", 0.8103, 0.4051, 0.7171], ["Ga", 0.8277, 0.1488, 0.8975], ["O", 0.2345, 0.8591, 0.7323], ["Ga", 0.1501, 0.799, 0.5867], ["Ga", 0.7619, 0.1893, 0.8032], ["Ga", 0.3469, 0.8742, 0.5218], ["Hf", 0.1761, 0.4686, 0.8797], ["Hf", 0.5636, 0.4031, 0.5343], ["Hf", 0.503, 0.6739, 0.5096], ["Hf", 0.177, 0.5868, 0.5262], ["Ga", 0.2946, 0.7373, 0.8524], ["O", 0.6704, 0.5357, 0.7744], ["O", 0.5794, 0.4377, 0.8361], ["O", 0.4743, 0.1072, 0.7576], ["O", 0.4565, 0.5356, 0.6391], ["O", 0.211, 0.8676, 0.6363], ["O", 0.0322, 0.4846, 0.5434], ["Ga", 0.8753, 0.9007, 0.6094], ["O", 0.1055, 0.0591, 0.5951], ["Hf", 0.9878, 0.1573, 0.6399]]}, "definitions": "The barrier for holes is the channel's valence edge less the insulator's, and that for electrons is the insulator's conduction edge less the channel's. By our own rule, the glass's valence edge passes over one filled level for every 20 anions, which in oxides usually puts it 0.2 to 0.7 eV under the highest, and with nitrogen can put it further. Its conduction edge passes over up to as many empty levels that are spread over fewer than ten atoms.", "run_times": ["r²SCAN and HSE06 on the channel's crystal in our DFT code (8 atoms): 279 s on 16 vCPUs (AMD EPYC).", "melt, quench and vibrations of the glass with PET-MAD, 6 runs (110 atoms): 1,076 to 1,685 s each on 4 vCPUs (Intel Xeon).", "r²SCAN relaxation of the glass in our DFT code, 6 runs (110 atoms): 216 to 539 s each on 16 vCPUs (AMD EPYC).", "levels of the glass in our DFT code, once with HSE06 and twice with dielectric-dependent PBE0, 6 runs (110 atoms): 463 to 854 s each on 16 vCPUs (AMD EPYC, Intel Xeon).", "melt and quench of the insulator on the channel with PET-MAD, 10 runs (254 atoms): 666 to 1,337 s each on 16 vCPUs (AMD EPYC, Intel Xeon).", "r²SCAN relaxation of the stack in our DFT code, 10 runs (254 atoms): 360 to 1,750 s each on 16 vCPUs (AMD EPYC, Intel Xeon)."]}